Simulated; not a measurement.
{"formula": "Sr2MnSnO6", "space_group": "Fm-3m", "property": "magnetocrystalline anisotropy and orbital moments", "method": {"name": "r²SCAN with spin–orbit coupling, in the projected form, by second variation", "program": "dft", "known_error": "On insulators with first-row d³ or high-spin d⁵ ions in our tests, it missed the measured anisotropy by up to 0.35 meV per magnetic atom. On eight of those in the DFT code, second variation missed by up to 0.13 meV, which was half of that crystal's measured value, and gave the wrong sign for one with a tiny anisotropy. r²SCAN has no unique form for spins that can tilt. On 60 random magnets with small cells, in the DFT code but with older PAW data and coarser k-meshes, the spin–orbit part in its multicollinear form, which we trust less, differed from the projected form's by a median of 21%, and had the other sign for 6. In the projected form, second variation came within 10% of self-consistent runs for 56 of the 58 of those that had both."}, "notes": ["These values belong to the calculated collinear order, which may well not be the real one, and another order would have others.", "The anisotropy is for 0 K, and includes the dipolar energy. We haven't tested the orbital moments against measurements.", "The remaining notes are on the crystal's structure and ground state.", "In our tests on oxides, the gap in r²SCAN with a U missed measured ones by 0.5 eV on average, and was about as often too wide as too narrow.", "r²SCAN+U can choose the wrong magnetic order, or give one to a crystal that really has none."], "caution": "Some of these results are doubtful; see the notes after them.", "values": {"anisotropy_constant_MJ_per_m3": -0.0082, "anisotropy_energy_meV_per_magnetic_atom": -0.0062, "easy_plane_at_right_angles_to": "c", "direction_is_clear_of_the_known_error": false, "orbital_moments_μB": {"spins along c": {"Mn": -0.019}, "spins along a": {"Mn": -0.018}}}, "structure": {"cell": {"a": 7.855}, "sites": [["Sr", "8c", 0.25, 0.25, 0.25], ["Mn", "4a", 0, 0, 0], ["Sn", "4b", 0.5, 0.5, 0.5], ["O", "24e", 0.2416, 0, 0]], "relaxed_in": "r²SCAN+U (U = 1.7 eV on Mn)", "starting_structure": "a calculated one from the Materials Project"}, "ground_state": {"method": "r²SCAN+U", "program": "dft", "energy_above_hull_meV_per_atom": 41, "magnetic_order": "antiferromagnetic"}, "notes_on_the_results": {"notes": ["In the calculated order, spins are opposed in 2/3 of the Mn–Mn pairs at 5.55 Å and in none at 7.86 Å. The real crystal's pattern can be another.", "Spin–orbit coupling is added to the collinear state by second variation. In r²SCAN the spin moments within atomic spheres are Mn ±2.47, O ±0.03 μB. This calculation leaves out the U, so its moments and gap differ from the ground state's. Without spin–orbit coupling, and on a rough k-mesh, the gap is about 1.2 eV.", "The spins come out lying in the plane at right angles to c. Along c they cost 0.0062 meV per magnetic atom more, so K = −0.0082 MJ/m³, to within about 0.0002 from the k-points and their smearing. K is less than semilocal functionals usually miss by in an insulator, so which direction is easier isn't settled. The order has less symmetry than the crystal, and this is for the domain whose spins are reversed by the shortest step along [011] and kept by that along [110].", "In meV per magnetic atom, the energy along a less that along c is made of +0.0065 from spin–orbit coupling in second variation and −0.0127 from the dipolar fields between the atoms (without a sample's shape). Half the change in each element's spin–orbit energy is Sr +0.0003, Mn +0.0095, Sn −0.0020, O −0.0013. That splits what two elements cause together equally between them, and would add up to the first part if second order were exact.", "Orbital moments are means over a site's atoms, projected on orthogonalised (Löwdin) atomic orbitals, in second variation, and positive where parallel to the atom's spin.", "The dipolar part is summed over the spin density of the run without spin–orbit coupling. It leaves out each atom's field on itself, taking an atom to be all the points that lie nearest to it. With touching spheres as the atoms, it would be −0.0126 meV per magnetic atom, in place of −0.0127.", "In its projected form, r²SCAN sees the spin density only along the direction that is being tested, so a tilt of the spins away from that direction has no exchange field.", "The finest k-mesh has 256 points, with a smearing of 0.05 eV. The directions are compared by their free energies at that smearing. The PAW data and the cutoff, of 594 eV, are the defaults of the DFT code."]}, "run_times": {"this_property": ["r²SCAN single point (20 atoms, 32 k-points, spin-polarised): 21 s on 4 vCPUs (Intel Xeon).", "NumPy and SciPy, dipolar sum over the spin density: 19 s on 4 vCPUs (Intel Xeon).", "r²SCAN single point with force-theorem magnetic anisotropy, continued from the converged state, 2 runs (20 atoms, 32 k-points, spin-polarised): 57 s and 2.2 min (256-point k-mesh for the non-self-consistent bands) on 4 vCPUs (Intel Xeon).", "Together these used 15 vCPU-minutes."]}}